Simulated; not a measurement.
{"formula": "SrFe(SeO4)2", "space_group": "P-1", "property": "band gap", "method": {"name": "HSE06, without phonons or spin–orbit coupling", "program": "dft", "known_error": "In our tests on 44 magnetic insulators of 3d metals, HSE06 missed the measured gap, mostly an edge of absorption, by 0.7 eV on average, and was usually too wide."}, "notes": ["The least direct gap is taken within one spin.", "HSE06's band edges were sought on its k-mesh, at points where the ground state's bands lie at or near their edges, and where its own levels pointed to a narrower gap. So a place that symmetry doesn't fix is usually taken from those bands, and is only rough.", "Excitations within a partly filled d shell can absorb light far below this gap.", "Coordinates of k are in the reciprocal axes of the conventional cell.", "The remaining notes are on the crystal's structure and ground state.", "The crystal's structure is within 0.1 Å of space group R-3.", "r²SCAN+U can choose the wrong magnetic order, or give one to a crystal that really has none.", "With a U, an order of the d orbitals can distort a crystal far more than it really does."], "caution": "The crystal's structure or ground state is in some doubt; see the notes after the results.", "values": {"band_gap_eV": 2.71, "gap_type": "between opposite spins", "valence_top_at": "near k = (−0.19, 0.14, 0.22)", "conduction_bottom_at": "Γ", "least_direct_gap_eV": 2.85, "least_direct_gap_at": "Γ", "sizes_of_the_largest_moments_within_atomic_spheres_μB": {"Fe": 3.52}}, "structure": {"cell": {"a": 4.957, "b": 4.975, "c": 7.823, "alpha": 90.37, "beta": 108.38, "gamma": 119.61}, "sites": [["Sr", "1a", 0, 0, 0], ["Fe", "1g", 0, 0.5, 0.5], ["Se", "2i", 0.4935, 0.2455, 0.7399], ["O", "2i", 0.1308, 0.2218, 0.6763], ["O", "2i", 0.231, 0.457, 0.3227], ["O", "2i", 0.356, 0.6791, 0.0336], ["O", "2i", 0.4562, 0.9088, 0.6753]], "relaxed_in": "r²SCAN+U (U = 2.5 eV on Fe)", "starting_structure": "a calculated one from the Alexandria database"}, "ground_state": {"method": "r²SCAN+U", "program": "dft", "energy_above_hull_meV_per_atom": 94, "band_gap_eV": 2.06, "magnetic_order": "ferromagnetic", "kind_of_order_is_decided_in_this_method": false}, "notes_on_the_results": {"notes": ["The valence top is in the minority spin, and the conduction bottom in the other.", "At their nearest, the two edges' k-points lie 0.28 Å⁻¹ apart.", "The remaining notes are on the crystal's structure and ground state.", "The crystal's relaxation began in space group R-3 with 12 atoms in the primitive cell, and didn't keep that symmetry.", "The magnetic order is undecided, since the lowest states are too close to rank with confidence.", "The gap depends on the order: in r²SCAN+U and on the same k-points, another state, with opposed spins and no net moment, has a gap that is 0.07 eV wider."]}, "run_times": {"this_property": ["HSE06 single point with band energies (12 atoms, 60 k-points, bands at 7 k-points, spin-polarised): 63 s on 16 vCPUs (AMD EPYC)."]}}